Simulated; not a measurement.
{"formula": "Ag5BrCl5", "space_group": "C2/m", "property": "Bader charges", "method": {"name": "r²SCAN, with Bader's analysis of the density", "program": "our DFT code", "known_error": "In our tests on over 100 crystals, our DFT code's and VASP's mean charges of an element differed by 0.01 e in the median, and by about 0.3 e at most, in perchlorates, where our DFT code's match a calculation with all the electrons."}, "notes": ["Sites are numbered by element in the order of the structure's list, and are given only where an element's atoms differ by 0.05 e or more.", "A Bader charge is not an oxidation state: in a salt it's usually smaller, and in an alloy it also counts how the atoms share the space.", "Our own script averages the atoms' charges, and gives any maximum of the density on a bond between two like atoms of a non-metal or metalloid to those atoms.", "Electrons between the atoms, as in an electride, count as an atom's unless the density has a maximum there."], "caution": "The crystal's structure or ground state is in some doubt; see the notes after the results.", "values": {"mean_charges_e": {"Ag": 0.66, "Br": -0.45, "Cl": -0.57}, "charges_of_unlike_sites_e": {"Ag1": 0.63, "Ag2": 0.68, "Ag3": 0.65}, "mean_basin_volumes_Å3": {"Ag": 18.7, "Br": 26.1, "Cl": 25.9}}, "structure": {"cell": {"a": 12.112, "b": 5.395, "c": 7.861, "beta": 103.03}, "sites": [["Ag", "2a", 0, 0, 0], ["Ag", "4i", 0.3326, 0, 0.6501], ["Ag", "4i", 0.3335, 0, 0.1863], ["Br", "2b", 0, 0.5, 0], ["Cl", "2d", 0, 0.5, 0.5], ["Cl", "4i", 0.1624, 0, 0.3344], ["Cl", "4i", 0.1753, 0, 0.8367]], "relaxed_in": "r²SCAN", "starting_structure": "a calculated one from the Alexandria database"}, "ground_state": {"method": "r²SCAN", "program": "our DFT code", "energy_above_hull_meV_per_atom": 9, "magnetic_order": "none"}, "notes_on_the_results": {"notes": ["The remaining notes are on the crystal's structure and ground state.", "The ground state's Fermi level lies about 0.3 eV below a gap of about 1.7 eV, with 1 hole between them for every 11 atoms.", "By the formula's charges, there are holes on its Ag or its anions, which r²SCAN may spread too far. So the real crystal may have moments or a gap, as most other salts with such holes do in our calculations."]}, "run_times": {"this_property": ["Our DFT code, r²SCAN single point with Bader charges (11 atoms, 392 k-points): 19 s on 16 vCPUs (Intel Xeon)."]}}